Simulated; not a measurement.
{"formula": "MgSiP2", "space_group": "I-42d", "property": "point defect", "of": {"defect": "Al on Si's site"}, "method": {"name": "HSE06 supercell at one k-point, with the atoms held where r²SCAN left them after a search in PBEsol, and corrected for its size", "program": "VASP 6.6.1, with our DFT code for the band gap and the permittivities, and pydefect 0.10.1 for the correction", "known_error": "Only two deep acceptors' levels were checked, which were 0.06 and 0.13 eV deeper than measured; it binds localised holes less deeply than our study in r²SCAN, by up to 2 eV in the widest gaps."}, "notes": ["Charges from +3 to −1 were calculated, in a supercell of 48 atoms whose images lie 10.4 Å apart. There, at one mean-value k-point, away from Γ, VASP relaxed 13 defect structures with PBEsol, and then, with r²SCAN, the best at each charge that the defect held. A relaxation stops, often at its first step in the second functional, once it is predicted to gain under 4 meV more in the first or 8 meV in the second, and that gain is counted. One that runs out of steps may have up to 50 meV left. The size correction (after Kumagai and Oba) uses a static permittivity of 10.0 to 10.4 by axis.", "Only the nearest neighbours are listed, so longer bonds may be left out.", "The remaining notes are on the crystal's structure and ground state.", "The gap in r²SCAN is typically 20 to 30% too narrow, by our tests."], "caution": "Some of these results are doubtful; see the notes after them.", "values": {"host_band_gap_eV": 2.0, "stable_charges": [0, -1], "further_charges_may_be_stable": true, "transition_levels": [{"charges": "0/-1", "above_valence_band_eV": null, "below_conduction_band_eV": null}]}, "structure": {"cell": {"a": 5.722, "c": 10.192}, "sites": [["Mg", "4a", 0, 0, 0], ["Si", "4b", 0, 0, 0.5], ["P", "8d", 0.2927, 0.25, 0.125]], "relaxed_in": "r²SCAN", "starting_structure": "a calculated one from the Open Quantum Materials Database"}, "ground_state": {"method": "r²SCAN", "program": "our DFT code", "energy_above_hull_meV_per_atom": 0, "magnetic_order": "none"}, "notes_on_the_results": {"notes": ["VASP then ran HSE06 on four of the defect's structures and on the perfect cell, with the atoms held. Those are the states that were stable in r²SCAN or might become so, and the hybrid hasn't tested any other charge. The valence-band top is the perfect cell's highest level, moved by r²SCAN's step from its k-point to the true top, and the gap of 2.0 eV is HSE06's by our DFT code.", "A carrier is widely spread in the hybrid. In so small a cell its exchange with itself and the size correction then make its level too deep, so that isn't settled. In our tests such acceptors came out 0.15 to 0.35 eV deeper than measured.", "As the Fermi level rises through the gap, the defect's charge goes from 0 to −1. (0/−1) isn't settled, and came out 0.24 eV above the valence-band top and 1.76 eV below the conduction-band bottom. No positive state was found to be stable in the gap (but no starting structure put a second hole into the first one's distortion).", "Counting from the valence-band top, the study from r²SCAN's energies, in the same gap, has (0/−1) at 0.23 eV. That study's energy at a charge of 0 isn't plain r²SCAN's, whose self-interaction tends to spread a carrier. The trapped hole's energy is taken from its orbital, as calculated in the same structure without that carrier.", "At a charge of −1, it has 4 P at 2.34 Å, where Si had 4 P at 2.25 Å. At a charge of 0, with one unpaired electron and 65% of the atoms' spin on six P, it has 4 P at 2.34 to 2.37 Å, where Si had 4 P at 2.25 Å.", "At a charge of 0 a carrier has a wide orbital, which in so small a cell gains up to 0.13 eV too much by exchange with itself, so it may be bound that much less."]}, "run_times": {"this_property": ["Our DFT code, r²SCAN single point (8 atoms, 75 k-points): 5 s on 4 vCPUs (AMD EPYC).", "Our DFT code, HSE06 single point with band energies (8 atoms, 75 k-points, bands at 4 k-points): 31 s on 16 vCPUs (AMD EPYC).", "Our DFT code, r²SCAN single point with band energies (8 atoms, 5×5×5 k-mesh, bands at 4 k-points): 7 s on 4 vCPUs (AMD EPYC).", "Our DFT code, r²SCAN DFPT Γ-point phonons, permittivity and Born charges with their ground state (8 atoms, 5×5×5 k-mesh, 5×5×5 k-mesh for the density and further k-points of its own for the field's response): 1.8 min on 4 vCPUs (Intel Xeon).", "pydefect, finite-size charge corrections, 19 runs: 2 s each on 4 vCPUs, summing to 38 s.", "Its runs, timed or not, include those on the perfect crystal, and the semilocal search for the defect's structures."]}}